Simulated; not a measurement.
{"material": "amorphous Hf₈₆Ti₁₄ oxide", "family": "amorphous high-κ oxides", "design": {"base": "Hf", "second": "Ti", "second_percent": 14, "third": null, "third_percent": 0, "fourth": null, "fourth_percent": 0, "nitrogen": 0}, "nominal_atomic_percent": {"Hf": 28.67, "O": 66.67, "Ti": 4.67}, "method": "One cell of this glass, which learned potentials quenched from the melt and DFT then relaxed. One cell's values scatter about the glass's. Springs kept the hot anions from pairing. So fast a quench leaves more disorder than a real glass has, and the composition may really crystallise or unmix. VASP then calculated the cells in r²SCAN+rVV10 at one k-point, without spin. A cell counts as relaxed if no force is over 0.15 eV/Å. A learned potential proposes how the ions follow a strain or a field, and directions in which it slides are pinned. That can leave one cell's modulus a fifth too high. The moduli are Voigt's averages, an upper bound. Neighbours are counted within 1.32 times the cation's usual distance to its three nearest anions, and their means are over the cations. The mean bond length averages each kind of bond's median. The formation energy is from the elements' crystals and molecules, whose runs had their own cutoff and k-meshes, with no correction. The electrons' responses are plain r²SCAN's. The spectrum is of independent electrons on a finer mesh, with the empty bands raised by HSE06's shift. Tauc's line is fitted where α is 30,000 to 200,000 per cm, and no gap is given where it ends well below the cells' lowest transitions. The index is at 633 nm, from ε∞ in a finite field, with that spectrum's dispersion.", "check_against_measurements": {"summary": "Against measurements on dense films and bulk glasses of oxides and oxynitrides, this method's mean error, and its root-mean-square error in a change, were: density 1% low and 5% (45 cases); Young's modulus 18% low and 21% (29 cases); index 1% high and 3% (34 cases); dielectric constant κ 3% low and 37% (76 cases); Tauc gap 13% low and 23% (31 cases, and 1 with no value). Over amorphous materials of all sorts, they were 1% high and 2% for 50 bond lengths, and 1% high and 13% for 53 coordination numbers. No formation energy or thermal conductivity was compared.", "properties": {"density": {"bar": "met", "least_change_taken_as_resolved": "12%"}, "Young's modulus": {"bar": "missed, with an error in a change of 21% (23% among films), against a bar of 11% and 64% for predicting no change", "least_change_taken_as_resolved": "26%"}, "refractive index": {"bar": "missed, with an error in a change of 4.1% among films, against a bar of 3.5% and 19% for predicting no change", "least_change_taken_as_resolved": "7%"}, "dielectric constant κ": {"bar": "missed, with an error in a change of 37% (45% among films), against a bar of 15% and 90% for predicting no change", "least_change_taken_as_resolved": "57%"}, "Tauc gap": {"bar": "missed, with an error in a change of 23%, against a bar of 9% and 39% for predicting no change", "least_change_taken_as_resolved": "26%"}, "mean bond length": {"bar": "missed, with an error in a change of 2.7% among films, against a bar of 2% and 22% for predicting no change", "least_change_taken_as_resolved": "4%"}, "mean coordination number": {"bar": "missed, with an error in a change of 13% (15% among films), against a bar of 10% and 69% for predicting no change", "least_change_taken_as_resolved": "17%"}}}, "atoms_in_the_cell": {"Hf": 29, "O": 68, "Ti": 5}, "density_g_per_cm3": 8.649, "youngs_modulus_gpa": 147.159, "mean_coordination": 6.206, "mean_bond_length_angstrom": 2.081, "formation_energy_ev_per_atom": -3.668, "static_dielectric_constant": 19.862, "refractive_index": 2.126, "tauc_gap_ev": 4.338, "bulk_modulus_gpa": 140.028, "shear_modulus_gpa": 55.538, "electronic_dielectric_constant": 4.375, "hse06_gap_between_levels_at_gamma_ev": 4.464, "failures": [], "structure_from_the_learned_potential": {"cubic_cell_side_angstrom": 10.78, "positions_angstrom": {"Hf": [[6.091, 8.741, 0.954], [6.135, 8.31, 6.333], [9.216, 7.309, 9.883], [5.285, 6.874, 3.529], [5.908, 1.087, 1.2], [2.736, 8.354, 9.685], [0.688, 8.849, 1.718], [10.089, 10.617, 10.132], [9.969, 4.911, 6.871], [2.834, 10.628, 7.225], [0.76, 10.764, 4.58], [8.576, 2.762, 4.929], [2.419, 6.017, 1.809], [0.298, 7.872, 7.219], [8.673, 0.25, 2.926], [3.953, 2.892, 7.735], [0.723, 2.269, 7.731], [4.944, 3.894, 10.774], [5.389, 3.218, 3.691], [5.631, 6.875, 9.2], [6.153, 0.68, 5.532], [6.731, 4.451, 7.234], [8.854, 8.223, 4.637], [8.749, 10.249, 7.036], [2.923, 0.73, 10.576], [10.481, 5.627, 3.701], [8.294, 3.866, 10.377], [6.491, 0.875, 8.961], [3.852, 10.209, 3.526]], "O": [[4.691, 1.775, 10.184], [9.908, 8.624, 0.41], [6.005, 2.711, 8.094], [1.834, 10.042, 2.885], [8.016, 1.284, 6.264], [10.404, 9.38, 5.876], [7.929, 10.116, 4.731], [9.635, 0.373, 1.191], [6.165, 10.413, 10.461], [8.921, 6.829, 3.115], [10.182, 6.757, 5.492], [5.208, 9.704, 5.107], [9.909, 1.317, 4.172], [8.436, 0.356, 8.904], [1.367, 4.905, 0.21], [4.774, 8.645, 2.605], [7.163, 2.107, 10.588], [4.508, 1.036, 6.808], [6.371, 2.975, 5.469], [6.125, 4.94, 9.465], [4.543, 4.757, 7.008], [3.341, 3.94, 9.374], [6.586, 10.25, 7.314], [1.194, 4.359, 2.729], [7.413, 1.884, 3.323], [4.633, 8.049, 7.754], [0.726, 7.026, 2.648], [4.08, 0.131, 1.419], [8.258, 4.638, 5.839], [6.642, 7.015, 1.842], [1.73, 1.739, 4.106], [9.718, 6.544, 8.057], [8.461, 4.204, 8.388], [7.254, 7.832, 10.018], [4.601, 7.065, 5.478], [0.998, 7.044, 9.359], [9.877, 3.16, 0.527], [4.071, 5.349, 0.891], [4.931, 1.134, 3.86], [3.435, 6.421, 8.964], [6.913, 7.573, 4.596], [5.019, 2.821, 1.751], [1.879, 2.124, 0.786], [1.863, 6.411, 6.806], [3.578, 10.144, 9.183], [2.256, 7.794, 0.843], [0.061, 1.439, 9.355], [2.555, 1.521, 8.543], [6.291, 5.047, 3.456], [9.016, 4.283, 3.217], [1.363, 10.005, 10.682], [2.338, 3.06, 6.491], [6.599, 6.476, 7.433], [0.646, 4.302, 8.317], [0.463, 4.495, 5.196], [4.644, 8.075, 10.548], [8.187, 8.382, 6.646], [9.967, 9.144, 8.544], [3.658, 3.833, 4.255], [3.39, 6.358, 3.395], [0.989, 0.595, 6.628], [1.935, 8.899, 7.78], [8.944, 5.748, 0.287], [6.936, 10.295, 2.064], [6.947, 4.364, 1.034], [9.998, 2.828, 6.551], [2.654, 10.084, 5.23], [10.093, 9.46, 3.317]], "Ti": [[3.654, 6.456, 6.913], [7.748, 5.482, 2.249], [1.968, 3.38, 4.663], [0.738, 3.409, 1.123], [1.831, 5.35, 9.255]]}}, "structure_relaxed_by_dft": {"cubic_cell_side_angstrom": 10.768, "positions_angstrom": {"Hf": [[6.077, 8.74, 0.944], [6.127, 8.339, 6.337], [9.218, 7.307, 9.864], [5.284, 6.912, 3.539], [5.864, 1.091, 1.217], [2.735, 8.344, 9.67], [0.698, 8.813, 1.726], [10.083, 10.584, 10.138], [9.946, 4.89, 6.892], [2.85, 10.606, 7.208], [0.755, 10.724, 4.58], [8.604, 2.762, 4.928], [2.411, 5.979, 1.803], [0.31, 7.85, 7.215], [8.663, 0.234, 2.94], [3.942, 2.89, 7.663], [0.734, 2.255, 7.728], [4.96, 3.869, 10.732], [5.373, 3.239, 3.702], [5.617, 6.867, 9.189], [6.177, 0.698, 5.487], [6.715, 4.447, 7.218], [8.849, 8.201, 4.656], [8.744, 10.248, 7.049], [2.883, 0.74, 10.539], [10.464, 5.618, 3.709], [8.27, 3.885, 10.36], [6.482, 0.886, 8.967], [3.839, 10.222, 3.519]], "O": [[4.676, 1.766, 10.197], [9.907, 8.607, 0.416], [5.976, 2.709, 8.093], [1.826, 10.005, 2.892], [8.017, 1.293, 6.261], [10.386, 9.371, 5.889], [7.919, 10.105, 4.744], [9.661, 0.353, 1.217], [6.147, 10.411, 10.457], [8.917, 6.819, 3.121], [10.175, 6.745, 5.499], [5.216, 9.716, 5.073], [9.918, 1.304, 4.182], [8.438, 0.373, 8.92], [1.33, 4.88, 0.226], [4.76, 8.661, 2.593], [7.117, 2.151, 10.583], [4.489, 1.052, 6.741], [6.352, 2.986, 5.477], [6.143, 4.934, 9.435], [4.529, 4.751, 6.951], [3.333, 3.924, 9.325], [6.581, 10.274, 7.302], [1.19, 4.349, 2.746], [7.413, 1.866, 3.386], [4.63, 8.082, 7.76], [0.746, 7.005, 2.673], [4.04, 0.156, 1.418], [8.248, 4.635, 5.833], [6.644, 7.033, 1.857], [1.753, 1.7, 4.087], [9.706, 6.533, 8.05], [8.447, 4.196, 8.372], [7.241, 7.818, 10.012], [4.582, 7.123, 5.47], [1.007, 7.017, 9.319], [9.846, 3.128, 0.501], [4.035, 5.343, 0.793], [4.94, 1.156, 3.808], [3.437, 6.416, 8.92], [6.916, 7.574, 4.611], [5.057, 2.865, 1.752], [1.89, 2.156, 0.801], [1.868, 6.421, 6.736], [3.581, 10.142, 9.171], [2.239, 7.742, 0.827], [0.154, 1.384, 9.375], [2.581, 1.524, 8.51], [6.273, 5.068, 3.469], [9.0, 4.268, 3.208], [1.383, 9.971, 10.688], [2.3, 3.059, 6.466], [6.548, 6.472, 7.403], [0.662, 4.292, 8.316], [0.397, 4.43, 5.189], [4.629, 8.066, 10.536], [8.175, 8.377, 6.669], [9.957, 9.125, 8.551], [3.625, 3.812, 4.25], [3.432, 6.295, 3.367], [1.003, 0.595, 6.608], [1.929, 8.893, 7.777], [8.964, 5.738, 0.259], [6.938, 10.294, 2.054], [6.927, 4.409, 1.023], [9.972, 2.804, 6.594], [2.653, 10.044, 5.225], [10.072, 9.43, 3.329]], "Ti": [[3.654, 6.458, 6.891], [7.717, 5.486, 2.272], [1.934, 3.35, 4.639], [0.701, 3.388, 1.15], [1.856, 5.303, 9.274]]}}, "run_times": ["melt and quench on the learned potential PET-MAD-S 1.6 (with VASP's single points, to correct its pressure), 6 runs (99 to 102 atoms): 3,629 to 7,085 s each on 4 vCPUs (AMD EPYC, Intel Xeon).", "r²SCAN+rVV10 relaxation in VASP, 6 runs (99 to 102 atoms): 556 to 4,049 s each on 16 vCPUs (AMD EPYC, Intel Xeon).", "r²SCAN response to a field in VASP, 4 runs (99 to 102 atoms): 804 to 2,053 s each on 16 vCPUs (AMD EPYC, Intel Xeon).", "r²SCAN+rVV10 force constants in VASP, 4 runs (99 to 102 atoms): 617 to 2,184 s each on 16 vCPUs (AMD EPYC, Intel Xeon).", "r²SCAN+rVV10 elastic constants in VASP, 6 runs (99 to 102 atoms): 1,114 to 2,210 s each on 16 vCPUs (AMD EPYC, Intel Xeon).", "HSE06 levels in VASP, 4 runs (99 to 102 atoms): 200 to 335 s each on 16 vCPUs (AMD EPYC, Intel Xeon).", "r²SCAN optical spectrum in VASP, 4 runs (99 to 102 atoms): 556 to 838 s each on 16 vCPUs (AMD EPYC, Intel Xeon)."]}